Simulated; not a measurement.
{"formula": "W4O4(PO4)5", "space_group": "Cc", "property": "band gap", "method": {"name": "HSE06, without phonons or spin–orbit coupling", "program": "dft", "known_error": "In our one test on a magnet of a 4d or 5d metal HSE06's gap was about 2 eV wider than the measured one, and in 44 magnetic insulators of 3d metals it missed by 0.7 eV on average."}, "notes": ["Spin–orbit coupling, which is left out, may change this gap.", "An atomic sphere holds only a third to three quarters of a 4d or 5d ion's spin.", "Coordinates of k are in the reciprocal axes of the conventional cell.", "The remaining notes are on the crystal's structure and ground state.", "The gap in r²SCAN+U may be too narrow, but a U on Mo or W can also open a gap in a crystal that is really a metal.", "The magnetic orders were compared without spin–orbit coupling, which is strong on W, and can change which is lowest.", "r²SCAN+U can choose the wrong magnetic order, or give one to a crystal that really has none.", "A U can give moments to a compound with one d electron that really has none, as it does the metal SrVO₃, and VO₂, whose ions really pair."], "caution": "Some of these results are doubtful; see the notes after them.", "values": {"band_gap_eV": 1.29, "gap_type": "direct", "valence_top_at": "zone-boundary point k = (0.5, 0.5, 0)", "conduction_bottom_at": "zone-boundary point k = (0.5, 0.5, 0)", "least_direct_gap_eV": 1.29, "band_gap_with_spin_orbit_eV": null, "sizes_of_the_largest_moments_within_atomic_spheres_μB": {"W": 0.33}}, "structure": {"cell": {"a": 17.459, "b": 8.35, "c": 14.994, "beta": 119.39}, "sites": [["W", "4a", 0, 0.1855, 0], ["W", "4a", 0.0592, 0.3046, 0.3285], ["W", "4a", 0.2608, 0.3058, 0.8047], ["W", "4a", 0.3165, 0.1918, 0.1305], ["P", "4a", 0.1454, 0.3261, 0.9175], ["P", "4a", 0.1588, 0.0996, 0.5657], ["P", "4a", 0.172, 0.3288, 0.215], ["P", "4a", 0.4054, 0.0079, 0.8548], ["P", "4a", 0.4128, 0.4881, 0.7743], ["O", "4a", -0.0018, 0.0959, 0.2938], ["O", "4a", 0.067, 0.2504, 0.9159], ["O", "4a", 0.0785, 0.0055, 0.0457], ["O", "4a", 0.0912, 0.31, 0.1065], ["O", "4a", 0.1286, 0.4927, 0.3924], ["O", "4a", 0.1358, 0.1963, 0.4706], ["O", "4a", 0.1475, 0.2443, 0.2914], ["O", "4a", 0.169, 0.2405, 0.8448], ["O", "4a", 0.1809, 0.4937, 0.7369], ["O", "4a", 0.1839, 0.1977, 0.6597], ["O", "4a", 0.2258, 0.3241, 0.0282], ["O", "4a", 0.2349, 0.0159, 0.0837], ["O", "4a", 0.2518, 0.2513, 0.2209], ["O", "4a", 0.323, 0.0878, 0.8405], ["O", "4a", 0.3278, 0.3889, 0.9197], ["O", "4a", 0.3396, 0.3673, 0.7427], ["O", "4a", 0.3688, 0.1361, 0.0668], ["O", "4a", 0.3903, 0.0775, 0.2562], ["O", "4a", 0.3885, 0.3828, 0.1916], ["O", "4a", 0.4286, 0.4262, 0.3728], ["O", "4a", 0.4339, 0.1196, 0.4394], ["O", "4a", 0.4444, 0.3651, 0.5611], ["O", "4a", 0.4819, 0.1268, 0.8848], ["O", "4a", 0.492, 0.1129, 0.7133]], "relaxed_in": "r²SCAN+U (U = 3 eV on W)", "starting_structure": "a calculated one from the Materials Project"}, "ground_state": {"method": "r²SCAN+U", "program": "dft", "energy_above_hull_meV_per_atom": 7, "band_gap_eV": 1.54, "band_gap_with_spin_orbit_eV": 1.49, "magnetic_order": "ferromagnetic", "kind_of_order_is_decided_in_this_method": false}, "notes_on_the_results": {"notes": ["Both edges belong to the majority spin.", "The valence bands are as high at the zone-boundary point k = (1, 0, 0), to within 0.01 eV.", "HSE06 can hold up moments and open a false gap in a compound of a 4d or 5d metal that is really a metal, as many ruthenates and molybdates are.", "HSE06 with spin–orbit coupling isn't set up here for magnets. The change that the coupling makes in r²SCAN+U would leave a gap of 1.24 eV, but what it does to this partly filled shell there needn't hold in HSE06.", "The remaining notes are on the crystal's structure and ground state.", "The magnetic order is undecided, since the lowest states are too close to rank with confidence. The spins lie 8.2 Å or more apart and hardly couple, so they would be paramagnetic at all but the lowest temperatures."]}, "run_times": {"this_property": ["HSE06 single point with band energies, 2 runs (66 atoms, 4 k-points, bands at 4 k-points, spin-polarised): 93 s to 1.9 min each on 32 vCPUs (AMD EPYC).", "PBEsol+U single point, 2 runs (66 atoms, 3 k-points, spin-polarised): 26 s each on 4 vCPUs (AMD EPYC).", "PBEsol+U search for the lowest filling of the orbitals (66 atoms, 3 k-points, spin-polarised, light settings): 6.7 min on 4 vCPUs (AMD EPYC).", "Together these used 2.3 vCPU-hours."]}}